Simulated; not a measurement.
{"formula": "Gd2(CN2)NCl", "space_group": "Cmmm", "property": "magnetic ground state among collinear orders", "method": {"name": "r²SCAN", "program": "dft", "known_error": "On compounds whose moments are Gd's in our tests, it told rightly whether a magnet has a net moment or is an antiferromagnet in 74 of 88, and gave a net moment to 14 of the 68 antiferromagnets. Its competing phases and elements may have used any of our builds. Put on one zero, their energies agreed within 0.13 meV per atom in nine of ten, but about one magnetic run in fifty ended in another state."}, "notes": ["The moments are spins alone, and a site's is that within a sphere whose radius is about 0.4 of its atom's shortest bond.", "A label such as Gd1 counts that element's sites, in the structure's order.", "The gap in r²SCAN is typically 20 to 30% too narrow, by our tests."], "caution": "Some of these results are doubtful; see the notes after them.", "structure": {"cell": {"a": 9.221, "b": 13.072, "c": 3.744}, "sites": [["Gd", "4g", 0.2136, 0, 0], ["Gd", "4j", 0, 0.366, 0.5], ["C", "4e", 0.25, 0.25, 0], ["N", "4h", 0.3442, 0, 0.5], ["N", "8p", 0.17, 0.3246, 0], ["Cl", "4j", 0, 0.1229, 0.5]], "relaxed_in": "r²SCAN", "starting_structure": "a calculated one, made by putting other elements into a structure from the Materials Project or the Crystallography Open Database and relaxing it with the learned potential PET-OMat"}, "values": {"magnetic_order": "antiferromagnetic", "kind_of_order_is_decided_in_this_method": false, "net_moment_μB_per_formula_unit": 0.0, "site_moments_μB": {"Gd1": [6.83, -6.83], "Gd2": [6.84, -6.84]}, "list_of_orders": [{"order": "the ground state's order (spins opposed in all of the Gd2–Gd2 pairs at 3.50 Å, all of the Gd1–Gd1 pairs at 3.94 Å, all at 5.28 Å and none of the Gd2–Gd2 pairs at 5.52 Å)", "energy_meV_per_magnetic_atom": -4.1}, {"order": "spins opposed in all of the Gd2–Gd2 pairs at 3.50 Å, none of the Gd1–Gd1 pairs at 3.94 Å, all at 5.28 Å and half of the Gd2–Gd2 pairs at 5.52 Å", "energy_meV_per_magnetic_atom": -4.0}, {"order": "spins opposed in all of the Gd2–Gd2 pairs at 3.50 Å, all of the Gd1–Gd1 pairs at 3.94 Å, all at 5.28 Å and all of the Gd2–Gd2 pairs at 5.52 Å", "energy_meV_per_magnetic_atom": -4.0}, {"order": "parallel spins", "energy_meV_per_magnetic_atom": 0}]}, "ground_state": {"method": "r²SCAN", "program": "dft", "energy_above_hull_meV_per_atom": 0}, "notes_on_the_results": {"notes": ["By their coarse meshes of k-points, the list's energies can be several meV off.", "The magnetic order is undecided, since the lowest states are too close to rank with confidence. One of them has a net moment of 7.0 μB per formula unit, and the values are for another. Spins are opposed in all of the Gd2–Gd2 pairs at 3.50 Å and in half of the Gd1–Gd2 pairs at 3.68 Å.", "This is the lowest state found from 24 collinear starts. The list's distances and energies, per Gd, are from rougher runs with fewer k-points, on the structure relaxed from parallel spins. With the full k-points, and relaxed only where that promised a gain, this state lies 4.0 meV per Gd below parallel spins. Relaxing this order promised next to no gain, so its structure is the one to which the parallel start relaxed. The list leaves out further states, from −3.9 up."]}}